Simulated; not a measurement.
{"formula": "NiMn7(PO4)12", "space_group": "P1", "property": "magnetic ground state among collinear orders", "method": {"name": "r²SCAN+U (U = 2.4 eV on Ni and 1.7 eV on Mn)", "program": "dft", "known_error": "On oxides and halides with a U in our tests, it told rightly whether a magnet has a net moment or is an antiferromagnet in 158 of 184, missed measured ordered moments by 0.3 μB on average, and gave an order to 10 of 11 that really have none. Its competing phases and elements may have used any of our builds. Put on one zero, their energies agreed within 0.13 meV per atom in nine of ten, but about one magnetic run in fifty ended in another state."}, "notes": ["The moments are spins alone, and a site's is that within a sphere whose radius is about 0.4 of its atom's shortest bond.", "A label such as Mn1 counts that element's sites, in the structure's order.", "The polarisation is averaged over about 0.1 eV."], "caution": "Some of these results are doubtful; see the notes after them.", "structure": {"cell": {"a": 8.104, "b": 8.359, "c": 11.426, "alpha": 90, "beta": 90.96, "gamma": 90.11}, "sites": [["Ni", "1a", -0.0024, -0.0074, -0.0023], ["Mn", "1a", 0.0018, 0.4933, 0.2665], ["Mn", "1a", 0.0007, 0.4373, 0.7645], ["Mn", "1a", 0.5026, 0.9347, 0.7653], ["Mn", "1a", 0.4964, 0.435, 0.498], ["Mn", "1a", 0.5009, 0.4937, 0.0003], ["Mn", "1a", 0.4995, 0.9952, 0.2639], ["Mn", "1a", 0.9973, 0.9376, 0.4998], ["P", "1a", 0.1401, 0.0771, 0.7383], ["P", "1a", 0.1418, 0.3509, 0.03], ["P", "1a", 0.2141, 0.2141, 0.3909], ["P", "1a", 0.2854, 0.7158, 0.3727], ["P", "1a", 0.3608, 0.8488, 0.025], ["P", "1a", 0.3569, 0.5823, 0.7339], ["P", "1a", 0.6424, 0.0823, 0.53], ["P", "1a", 0.6392, 0.3496, 0.2383], ["P", "1a", 0.7157, 0.216, 0.8902], ["P", "1a", 0.7857, 0.7151, 0.8704], ["P", "1a", 0.8608, 0.5792, 0.5258], ["P", "1a", 0.8555, 0.8492, 0.2323], ["O", "1a", 0.0212, 0.4452, 0.1053], ["O", "1a", 0.1233, 0.9626, 0.6348], ["O", "1a", 0.1137, 0.3922, 0.9025], ["O", "1a", 0.0243, 0.0161, 0.8349], ["O", "1a", 0.0778, 0.2424, 0.7016], ["O", "1a", 0.1373, 0.1679, 0.0466], ["O", "1a", 0.0614, 0.1376, 0.4437], ["O", "1a", 0.1589, 0.3359, 0.2977], ["O", "1a", 0.181, 0.5354, 0.6962], ["O", "1a", 0.1782, 0.8397, -0.0148], ["O", "1a", 0.184, 0.639, 0.2713], ["O", "1a", 0.1804, 0.8379, 0.4364], ["O", "1a", 0.313, 0.0906, 0.3244], ["O", "1a", 0.3148, 0.2919, 0.4919], ["O", "1a", 0.3193, 0.3933, 0.0692], ["O", "1a", 0.3216, 0.0826, 0.777], ["O", "1a", 0.3413, 0.5952, 0.4655], ["O", "1a", 0.4374, 0.7946, 0.3209], ["O", "1a", 0.367, 0.7648, 0.7179], ["O", "1a", 0.4155, 0.6827, 0.0671], ["O", "1a", 0.39, 0.5401, 0.8614], ["O", "1a", 0.4726, 0.902, 0.9257], ["O", "1a", 0.48, 0.4903, 0.6579], ["O", "1a", 0.376, 0.9658, 0.1268], ["O", "1a", 0.5216, 0.9851, 0.6043], ["O", "1a", 0.6223, 0.4676, 0.137], ["O", "1a", 0.6143, 0.0426, 0.4014], ["O", "1a", 0.5269, 0.4021, 0.3382], ["O", "1a", 0.5817, 0.1845, 0.1968], ["O", "1a", 0.6284, 0.264, 0.5485], ["O", "1a", 0.5635, 0.2918, 0.9455], ["O", "1a", 0.6588, 0.0947, 0.7982], ["O", "1a", 0.6793, 0.8925, 0.1948], ["O", "1a", 0.6782, 0.5807, 0.4854], ["O", "1a", 0.6907, 0.5901, 0.9415], ["O", "1a", 0.6835, 0.7887, 0.7699], ["O", "1a", 0.8165, 0.142, 0.9932], ["O", "1a", 0.8123, 0.3437, 0.8258], ["O", "1a", 0.82, 0.04, 0.5678], ["O", "1a", 0.8217, 0.3462, 0.277], ["O", "1a", 0.9394, 0.639, 0.8201], ["O", "1a", 0.8323, 0.8333, 0.9687], ["O", "1a", 0.8684, 0.6664, 0.2198], ["O", "1a", 0.9118, 0.7478, 0.5646], ["O", "1a", 0.8845, 0.8934, 0.3603], ["O", "1a", 0.9736, 0.526, 0.4268], ["O", "1a", 0.982, 0.9429, 0.1606], ["O", "1a", 0.8779, 0.4643, 0.6282]], "relaxed_in": "r²SCAN+U (U = 2.4 eV on Ni and 1.7 eV on Mn)", "starting_structure": "a calculated one from the Materials Project"}, "values": {"magnetic_order": "ferrimagnetic", "kind_of_order_is_decided_in_this_method": false, "net_moment_μB_per_formula_unit": 5.0, "magnetisation_T": 0.075, "site_moments_μB": {"Ni": 1.03, "Mn1": 2.62, "Mn2": 2.51, "Mn3": 2.62, "Mn4": -2.54, "Mn5": 2.53, "Mn6": 2.51, "Mn7": -2.45, "O1": -0.05, "O2": -0.06, "O4": -0.22, "O5": -0.13, "O6": -0.23, "O8": -0.08, "O9": -0.04, "O10": -0.2, "O11": -0.12, "O12": -0.12, "O13": -0.06, "O14": -0.07, "O15": -0.14, "O16": -0.06, "O17": -0.07, "O19": -0.05, "O20": -0.12, "O22": -0.07, "O23": -0.06, "O24": -0.05, "O25": -0.05, "O28": -0.1, "O29": -0.09, "O30": -0.08, "O31": -0.08, "O32": -0.05, "O33": -0.07, "O34": -0.12, "O35": -0.17, "O36": -0.06, "O37": -0.2, "O38": -0.06, "O39": -0.07, "O40": -0.07, "O41": -0.03, "O42": -0.22, "O43": -0.1, "O44": -0.1, "O45": -0.13, "O46": -0.07, "O47": -0.16}, "spin_polarisation_at_fermi_level_percent": 100, "whole_band_gap_of_the_insulating_spin_eV": 2.28, "list_of_orders": [{"order": "parallel spins", "energy_meV_per_magnetic_atom": 0}, {"order": "spins opposed in none of the Mn1–Mn7 pairs at 4.54 Å, all of the Mn4–Mn6 pairs at 4.54 Å, none of the Mn2–Ni pairs at 4.57 Å and all of the Mn1–Mn4 pairs at 4.76 Å", "energy_meV_per_magnetic_atom": 1.8}, {"order": "spins opposed in all of the Mn1–Mn7 pairs at 4.54 Å, none of the Mn4–Mn6 pairs at 4.54 Å, none of the Mn2–Ni pairs at 4.57 Å and none of the Mn1–Mn4 pairs at 4.76 Å", "energy_meV_per_magnetic_atom": 2.2}, {"order": "the ground state's order (spins opposed in all of the Mn1–Mn7 pairs at 4.54 Å, all of the Mn4–Mn6 pairs at 4.54 Å, none of the Mn2–Ni pairs at 4.57 Å and all of the Mn1–Mn4 pairs at 4.76 Å)", "energy_meV_per_magnetic_atom": 2.5}, {"order": "Mn opposed to Ni (spins opposed in none of the Mn1–Mn7 pairs at 4.54 Å, none of the Mn4–Mn6 pairs at 4.54 Å, all of the Mn2–Ni pairs at 4.57 Å and none of the Mn1–Mn4 pairs at 4.76 Å)", "energy_meV_per_magnetic_atom": 20}]}, "ground_state": {"method": "r²SCAN+U", "program": "dft", "energy_above_hull_meV_per_atom": 110}, "notes_on_the_results": {"notes": ["By their coarse meshes of k-points, the list's energies can be several meV off.", "The crystal's relaxation moved far from the starting structure.", "The magnetic order is undecided, since the lowest states are too close to rank with confidence. One of them has a net moment of 11.0 μB per formula unit, and the values are for another. Spins are opposed in all of the Mn4–Mn6 pairs at 4.55 Å and in none of the Mn3–Mn5 pairs at 4.56 Å.", "This is the lowest state found from 57 collinear starts. The list's distances and energies, per Ni or Mn atom, are from rougher runs with fewer k-points, on the structure relaxed from parallel spins. With the two compared states relaxed and with the full k-points, this state lies 0.4 meV per Ni or Mn atom below parallel spins. The list leaves out further states, from +2.3 up.", "The electrons with a U may settle in several states, and this is the lowest that a search found in this cell. A run that starts from free atoms' orbitals, with high parallel spins, ends instead in another metallic state. That lies 4 meV per atom above the lowest state that a search of the orbitals finds, with both on a starting guess that a learned potential had relaxed and DFT hadn't.", "The ground state's Fermi level lies about 0.2 eV below a gap of about 0.4 eV, with 4 holes between them for every 68 atoms. It is a half-metal, with its gap in the minority spin.", "The crystal comes out as a metal with its U, which suits insulators: a U favours moments, and an order of charges or orbitals that would open a gap can be missed."]}}